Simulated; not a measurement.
{"material": "amorphous Si₅₁Ca₄₉ oxynitride with 26% N", "nominal_atomic_percent": {"Ca": 20.97, "N": 14.87, "O": 42.33, "Si": 21.83}, "how_its_cells_were_made": "The learned potential PET-MAD-S 1.6 cooled 6 melts of about 101 atoms (starting temperature 3800 to 4200 K) at 83 to 93 K/ps, with its pressure corrected to DFT's, to 45% of their starting temperature, and then to 300 K in a few ps. VASP, in r²SCAN+rVV10 without spin, then relaxed each glass's atoms and volume at 0 K. Springs kept the hot anions from pairing. So fast a quench leaves more disorder than a real glass has, and the composition may really crystallise or unmix.", "cell": "Number 1 of 6. One cell's values scatter about the glass's.", "atoms_in_the_cell": {"Ca": 20, "N": 14, "O": 41, "Si": 21}, "structure": {"method": "A learned potential's quench, last relaxed in r²SCAN+rVV10 by our DFT code.", "cubic_cell_side_angstrom": 10.815, "positions_angstrom": {"Ca": [[8.5, 3.15, 4.94], [8.59, 6.81, 10.74], [7.29, 0.15, 4.7], [3.38, 0.1, 4.59], [9.29, 0.03, 0.61], [10.31, 9.37, 5.43], [8.84, 1.15, 7.85], [4.83, 9.54, 8.27], [3.28, 6.34, 3.91], [2.24, 6.24, 7.95], [4.8, 0.25, 1.44], [1.48, 2.64, 2.7], [3.0, 8.11, 0.83], [5.3, 7.2, 6.18], [0.87, 5.0, 0.29], [4.21, 2.91, 9.33], [2.72, 3.49, 5.73], [7.3, 3.3, 0.09], [9.79, 5.2, 7.41], [8.11, 6.69, 4.63]], "N": [[0.84, 8.73, 1.72], [8.02, 1.22, 9.98], [5.13, 4.02, 2.01], [5.88, 10.01, 10.3], [5.88, 6.44, 3.5], [7.94, 8.71, 1.08], [0.49, 1.42, 7.69], [7.04, 4.93, 6.48], [9.46, 8.27, 3.49], [5.14, 8.69, 1.7], [9.77, 5.09, 4.13], [6.23, 3.75, 4.2], [2.64, 10.29, 8.02], [7.87, 4.9, 2.02]], "O": [[5.19, 0.22, 5.97], [8.63, 9.93, 6.88], [5.86, 1.31, 3.07], [1.82, 1.6, 9.69], [3.65, 2.45, 3.79], [0.94, 6.96, 3.82], [4.32, 5.18, 5.69], [5.62, 1.0, 8.37], [0.12, 3.9, 9.24], [7.28, 1.77, 6.35], [3.1, 6.03, 1.63], [9.75, 0.91, 5.34], [0.72, 8.42, 7.47], [10.24, 6.35, 1.68], [6.25, 7.22, 10.51], [5.48, 6.0, 8.31], [3.3, 7.94, 6.9], [1.43, 1.79, 5.06], [6.32, 3.62, 8.89], [8.13, 5.46, 9.0], [2.39, 3.63, 8.05], [1.74, 9.65, 5.45], [2.68, 3.6, 0.76], [2.76, 10.61, 2.3], [1.72, 4.55, 3.98], [10.43, 3.8, 1.73], [0.37, 10.02, 9.52], [0.59, 7.12, 9.72], [4.54, 5.09, 10.48], [6.69, 8.32, 7.58], [9.0, 7.37, 6.53], [9.2, 8.36, 8.93], [5.49, 1.8, 10.81], [3.73, 7.46, 9.62], [10.22, 3.23, 6.33], [4.37, 8.43, 4.3], [6.95, 8.84, 3.77], [0.34, 0.74, 1.81], [8.46, 10.72, 2.78], [0.91, 5.68, 6.17], [4.95, 2.88, 6.52]], "Si": [[1.23, 10.29, 2.02], [2.18, 9.12, 6.9], [6.34, 8.74, 0.5], [0.55, 5.49, 4.6], [5.15, 2.75, 3.26], [0.12, 1.79, 5.99], [1.12, 2.79, 8.65], [8.28, 8.48, 7.47], [8.25, 9.13, 2.68], [10.77, 7.64, 2.66], [9.52, 4.93, 2.44], [5.67, 4.24, 5.74], [3.83, 4.67, 1.12], [6.82, 4.96, 8.17], [5.77, 1.46, 6.8], [6.43, 0.76, 9.91], [6.36, 4.96, 2.85], [0.05, 8.46, 8.98], [4.99, 6.5, 9.77], [1.39, 0.31, 8.7], [5.53, 8.09, 3.22]]}}, "density": {"method": "The volume that VASP's r²SCAN+rVV10 gave after the learned potential's quench.", "known_error": "It was 4% from the measured density (root mean square) in 45 oxide glasses and dense films.", "g_per_cm3": 2.94}, "thermal_conductivity": {"method": "Calculated by the harmonic theory of Allen and Feldman, in r²SCAN+rVV10 without spin, by our plane-wave PAW DFT code. That relaxed the cell's atoms again at its volume, to 0.003 eV/Å, and found its force constants by perturbation theory, at 500 eV and Γ. They were interpolated to 4×4×4 wavevectors, with the long-ranged forces of the Born charges. A mode's diffusivity sums its couplings to the others by the heat flux, and we gave that sum's delta function a Gaussian's standard deviation of 1.3 meV, which is four spacings of the lower half of the modes. The modes have Bose–Einstein statistics, and the structure is frozen at every temperature. Anharmonicity, the long free paths of sound waves, any electrons' heat and a film's interfaces are left out.", "known_error": "It usually reads low, and it failed its check on films. For about 55 bulk oxide glasses at room temperature, it gave a median 0.8 of the measured value, and 0.65 to 1.1 for eight in ten. About a quarter of those were measured as diffusivities, which we multiplied by our own heat capacities. For 19 oxide and nitride films the median was 0.8 too, but that range was 0.5 to 1.6, and it predicted the changes between one laboratory's films no better than assuming none. In–Zn and In–Ga–Zn oxides read 0.45 to 0.75, and no oxide of Hf or Zr could be checked. Other temperatures are nearly unchecked, and the cold values can be much lower still, as Si₃N₄'s was at 100 K.", "at_300_k_w_per_m_k": 0.843, "along_x_y_and_z_at_300_k_w_per_m_k": [0.88, 0.848, 0.802], "by_temperature_w_per_m_k": {"100 K": 0.458, "150 K": 0.621, "200 K": 0.724, "250 K": 0.794, "300 K": 0.843, "400 K": 0.908, "500 K": 0.947, "600 K": 0.971}}, "dielectric_response": {"method": "Perturbation theory in r²SCAN+rVV10 by our DFT code, on a shifted 2×2×2 mesh, with the ions' part from the harmonic modes at Γ. One soft mode can dominate that part in a cell.", "known_error": "These weren't themselves checked against measurements. In 356 oxide cells both constants were a median 2% above those of a method in VASP, whose static constant erred by about 25% against measured oxides. That one was 1.6 to 1.8 times too high for five of nine films with much La or Zr, and only 0.4 to 0.6 of the four highest measured constants, those of Nb₂O₅, SrTa₂O₆, LaLuO₃ and a bismuth borate.", "electronic_dielectric_constant": 3.11, "static_dielectric_constant": 11.3, "mean_born_charges_e": {"Ca": 2.38, "N": -2.24, "O": -1.9, "Si": 2.93}}, "run_times": ["r²SCAN+rVV10 relaxation, perturbation theory with a field and Allen–Feldman sums in our DFT code (96 atoms): 390 s on 16 vCPUs (AMD EPYC)."]}